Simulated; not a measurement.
{"formula": "YAsO3", "space_group": "P2_1/m", "property": "spin–orbit splittings at the band edges", "method": {"name": "r²SCAN with spin–orbit coupling", "program": "dft", "known_error": "In our tests on 11 semiconductors with no atom heavier than tellurium, r²SCAN's split-off energies were typically 5% under the measured ones (in Carrier and Wei, arXiv:cond-mat/0403409), while its gaps are usually too narrow, and its spin splittings have had only one test against measurement (Sakano et al., arXiv:1205.3005)."}, "notes": ["The bands, and so the gap, were made self-consistent with spin–orbit coupling, with no atom moved.", "The crystal has an inversion, which with time reversal keeps every level twofold, so no band's spins are split.", "Coordinates of k are in the reciprocal axes of the conventional cell.", "The remaining notes are on the crystal's structure and ground state.", "The gap in r²SCAN is typically 20 to 30% too narrow, by our tests."], "caution": "The crystal's structure or ground state is in some doubt; see the notes after the results.", "structure": {"cell": {"a": 4.275, "b": 5.182, "c": 5.86, "beta": 104.65}, "sites": [["Y", "2e", 0.1555, 0.25, 0.3032], ["As", "2e", 0.4148, 0.25, 0.861], ["O", "2e", 0.8343, 0.25, 0.8896], ["O", "4f", 0.2989, 0.5003, 0.652]], "relaxed_in": "r²SCAN", "starting_structure": "a guess, made by putting other elements into another crystal's structure, and relaxing or resizing it with learned potentials"}, "values": {"r²SCAN_gap_without_the_coupling_eV": 3.05, "r²SCAN_gap_with_the_coupling_eV": 3.05, "valence_top_at": "near k = (0.5, 0.25, 0)", "conduction_bottom_at": "near k = (0.5, 0.25, −0.5)", "valence_spin_splitting_meV": 0, "valence_spin_splitting_coefficient_α_eV_Å": 0, "conduction_spin_splitting_meV": 0, "conduction_spin_splitting_coefficient_α_eV_Å": 0}, "ground_state": {"method": "r²SCAN", "program": "dft", "energy_above_hull_meV_per_atom": 88, "magnetic_order": "none"}, "notes_on_the_results": {"notes": ["Without the coupling, neither edge is a threefold level that lies clear of the other bands, so no split-off energy is given.", "The remaining notes are on the crystal's structure and ground state.", "Another structure of this formula, one from Alexandria in space group R3m, lies 10 meV per atom below the crystal."]}, "run_times": {"this_property": ["r²SCAN+SOC single point with band energies (10 atoms, 72 k-points, with a search for the band edges over many further k-points): 8 s on 16 vCPUs (Intel Xeon)."]}}